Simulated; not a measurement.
{"formula": "Fe2Pt", "space_group": "I4_1/amd", "property": "orbital make-up of the electronic states", "method": {"name": "r²SCAN, with Löwdin's projections of the states", "program": "our DFT code", "known_error": "In our tests on 61 crystals, our DFT code and VASP agreed within 0.05 eV on a centre and 1 point on a share nine times in ten, but another choice of orbitals often changes a share by 10 to 60% of itself, and typically moves a centre by 0.1 eV, or by 0.3 for an early metal's d and 0.7 for a metal's p."}, "notes": ["Our DFT code projects the states on free atoms' orbitals, made orthogonal by Löwdin's method, and our own script averages over energy, so counts and shares are approximate.", "A shell's centre is the mean energy of the middle 80% of its filled states, over all its element's atoms, and its marks are the means around their 10% and 90% points. Its count includes its share of the bonds, so a formally empty shell has one too.", "Energies are from the Fermi level, and states are counted down to −12 eV. A shell may have gaps between its marks, so its centre is a mean and needn't be a level. Weight in a distant band can pull a mark far out, and the centre too.", "Densities of states are of both spins, and are converged to about 5%, except beside narrow peaks and in dips. Those at the Fermi level are averaged over about 0.1 eV, so beside a steep edge they take in its tail.", "The rest of the states lies in shells that aren't named, such as most elements' outer s, or in no orbital, as between the atoms. Most metals' empty p shells aren't projected on, so their neighbours' counts and shares take in part of that weight.", "These states are calculated without spin–orbit coupling, which would split Pt 5d.", "The remaining notes are on the crystal's structure and ground state.", "r²SCAN puts the magnetic metals Cr, Fe and Co too low in energy beside many of their compounds, so one that has been made can seem unstable, most of all where that element is among its competing phases.", "r²SCAN can give a metal moments that are too large, or that the real one lacks, and can choose the wrong order."], "structure": {"origin_choice": 2, "cell": {"a": 3.714, "c": 23.268}, "sites": [["Fe", "8e", 0, 0.25, 0.1241], ["Fe", "8e", 0, 0.25, 0.7903], ["Pt", "8e", 0, 0.25, 0.2937]], "relaxed_in": "r²SCAN", "starting_structure": "a calculated one from the Alexandria database"}, "values": {"filled_shells": {"Fe 3d": {"electrons_per_atom": 6.6, "centre_eV": -3.05, "lower_mark_eV": -5.3, "upper_mark_eV": -0.8}, "Pt 5d": {"electrons_per_atom": 9.1, "centre_eV": -3.98, "lower_mark_eV": -6.0, "upper_mark_eV": -1.6}}, "states_at_the_fermi_level_per_eV_per_atom": 0.64, "mean_states_per_eV_per_atom_in_ranges_from_the_fermi_level": {"−1.5 to 0 eV": 0.91, "−0.3 to 0 eV": 0.69, "0 to 0.3 eV": 0.68, "0 to 1.5 eV": 0.77}, "shares_at_the_fermi_level_percent": {"Fe 3d": 72, "Pt 5d": 12, "the rest": 16}, "states_at_the_fermi_level_per_eV_per_atom_of_its_element": {"Fe 3d": 0.69, "Pt 5d": 0.22}}, "ground_state": {"method": "r²SCAN", "program": "our DFT code", "energy_above_hull_meV_per_atom": 34, "magnetic_order": "ferromagnetic"}, "notes_on_the_results": {"notes": ["Within 1.5 eV of the Fermi level the density of states, per eV and atom and averaged over about 0.1 eV, is highest (1.39) at −1.40 eV. Within 1.5 eV of the Fermi level it is lowest (0.50) at −0.70 eV."]}, "run_times": {"this_property": ["Our DFT code, r²SCAN single point with density of states (12 atoms, 10×10×10 k-mesh, 18×18×18 k-mesh for the density of states, spin-polarised): 1.9 min on 16 vCPUs (AMD EPYC)."]}}